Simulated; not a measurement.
{"formula": "LaY7O12", "space_group": "C2/c", "property": "band gap under pressure", "method": {"name": "r²SCAN, from cells of slightly less and more volume with the shape and atoms relaxed, at 0 K", "program": "dft", "known_error": "In our tests of r²SCAN on nine mostly stiff crystals without moments, the gap's dE/d ln V was on average 1.0 eV from the measured one and its dE/dP 7 meV per GPa, though a soft crystal's error per GPa can be many times that."}, "notes": ["The remaining notes are on the crystal's structure and ground state.", "The gap in r²SCAN is typically 20 to 30% too narrow, by our tests."], "structure": {"cell": {"a": 15.083, "b": 10.706, "c": 10.697, "beta": 134.75}, "sites": [["La", "4a", 0, 0, 0], ["Y", "4b", 0, 0.5, 0], ["Y", "4e", 0, 0.2235, 0.25], ["Y", "4e", 0, 0.7151, 0.25], ["Y", "8f", 0.2194, 0.2513, 0.721], ["Y", "8f", 0.2463, 0.4982, 0.5269], ["O", "8f", 0.0967, 0.3718, 0.4577], ["O", "8f", 0.1067, 0.1333, 0.7555], ["O", "8f", 0.1278, 0.3584, 0.0296], ["O", "8f", 0.1333, 0.1453, 0.2381], ["O", "8f", 0.1407, 0.404, 0.7699], ["O", "8f", 0.1463, 0.107, 0.5146]], "relaxed_in": "r²SCAN", "starting_structure": "an ordered model of a disordered alloy, made by putting other elements into a structure from the Materials Project or the Crystallography Open Database and relaxing it with the learned potential PET-OMat"}, "values": {"gap_slope_with_pressure_meV_per_GPa": 26.2, "gap_slope_with_log_volume_eV": -3.81, "least_direct_gap_slope_with_log_volume_eV": -4.11, "hydrostatic_bulk_modulus_GPa": 146}, "ground_state": {"method": "r²SCAN", "program": "dft", "energy_above_hull_meV_per_atom": 13, "band_gap_eV": 4.61, "magnetic_order": "none"}, "notes_on_the_results": {"notes": ["With 2% less and more volume (steps of 0.02 in ln V), and the shape and atoms relaxed, the pressure changes by +3.03 and −2.79 GPa, which is a bulk modulus of 146 GPa. Each 1% of volume changes a by 0.33%, b by 0.33% and c by 0.34%, and the angles too.", "The r²SCAN gap changes by +76 meV when squeezed and by −76 meV when stretched, so dE/d ln V is −3.81 eV and dE/dP is 26.2 meV per GPa.", "The least direct gap changes by +83 meV when squeezed and by −82 meV when stretched, so its dE/d ln V is −4.11 eV and its dE/dP is 28.3 meV per GPa."]}, "run_times": {"this_property": ["r²SCAN relaxation in a fixed cell, 7 runs (40 atoms, 4×4×4 k-mesh): from 30 s (2 steps) to 49 s (4 steps) on 16 vCPUs (AMD EPYC), summing to 4.7 min.", "r²SCAN single point with band energies, 3 runs (40 atoms, 24 k-points, bands at 15 k-points): 14 to 36 s each on 16 vCPUs, summing to 85 s.", "Together these used 97 vCPU-minutes."]}}